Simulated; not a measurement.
{"formula": "CaMgAg4Al2", "space_group": "R-3m", "property": "electric field gradients and quadrupole couplings", "method": {"name": "r²SCAN", "program": "dft", "known_error": "In our tests on 74 crystals, 83 quadrupole couplings of various elements lay typically 10% from the measured ones, and within 25% four times in five, though small ones can be far off."}, "notes": ["The gradients are for atoms at rest. Vzz is the tensor's principal value of largest size. A coupling is the size of eQVzz/h, for the isotope's tabulated quadrupole moment Q (Stone, IAEA, INDC(NDS)-0833, 2021). A site's number counts its element's sites in the structure's order."], "caution": "Some of these results are doubtful; see the notes after them.", "structure": {"cell": {"a": 4.566, "c": 25.27}, "sites": [["Ca", "3a", 0, 0, 0], ["Mg", "3b", 0, 0, 0.5], ["Ag", "6c", 0, 0, 0.1273], ["Ag", "6c", 0, 0, 0.3957], ["Al", "6c", 0, 0, 0.2438]], "relaxed_in": "r²SCAN", "starting_structure": "a calculated one from the Alexandria database"}, "values": {"sites": {"Ca": {"Vzz_1e21_V_per_m2": -0.7, "asymmetry": 0.0, "isotope": "43Ca", "quadrupole_coupling_size_MHz": 0.695, "highest_NQR_line_MHz": 0.149}, "Mg": {"Vzz_1e21_V_per_m2": -0.01}, "Ag1": {"Vzz_1e21_V_per_m2": 0.47, "asymmetry": 0.0}, "Ag2": {"Vzz_1e21_V_per_m2": 8.34, "asymmetry": 0.0}, "Al": {"Vzz_1e21_V_per_m2": 1.43, "asymmetry": 0.0, "Vzz_axis": "along c (towards a neighbouring Ag)", "isotope": "27Al", "quadrupole_coupling_size_MHz": 5.06, "highest_NQR_line_MHz": 1.52}}}, "ground_state": {"method": "r²SCAN", "program": "dft", "energy_above_hull_meV_per_atom": 87, "magnetic_order": "none"}, "notes_on_the_results": {"notes": ["By Löwdin's projections, Al's p orbital along the axis of Vzz holds 0.97 electrons, and the two across it 1.01 each on average. These counts move charge from anions to cations, so they compare only between sites with like neighbours, and to about 0.03 electron. In our tests an imbalance of under 0.2 electron followed the gradient poorly.", "At Ca, Mg, Ag1 and Ag2, a coarser mesh of k-points may change the gradient by up to a quarter, or by 0.04 × 10²¹ V/m² where it is small.", "At Mg the asymmetry comes out as 0.00, and 25Mg's coupling and highest NQR line as 0.045 and 0.014 MHz. Only Vzz is given as a value, and it shows only that the gradient is near zero, since in a metal so small a one may be mostly the k-mesh's noise."]}, "run_times": {"this_property": ["r²SCAN single point with electric field gradients, 2 runs (8 atoms): 6 s (1,372 k-points) and 10 s (2,916 k-points) on 16 vCPUs (AMD EPYC).", "r²SCAN single point (8 atoms, 722 k-points): 20 s on 4 vCPUs (Intel Xeon).", "Together these used 5.6 vCPU-minutes."]}}